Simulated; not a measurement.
{"formula": "Cs2YPaSe4", "space_group": "P2/m", "property": "electric field gradients and quadrupole couplings", "method": {"name": "r²SCAN+rVV10", "program": "dft", "known_error": "In our tests on 74 crystals, none a known magnet or with a U, 83 quadrupole couplings lay typically 10% from the measured ones, but small ones can be far off, and in four salts with nearly degenerate d orbitals Fe's Mössbauer splittings were mostly 1.6 to 3 times too large."}, "notes": ["The gradients are for atoms at rest. Vzz is the tensor's principal value of largest size. A coupling is the size of eQVzz/h, for the isotope's tabulated quadrupole moment Q (Stone, IAEA, INDC(NDS)-0833, 2021). A site's number counts its element's sites in the structure's order.", "Spin–orbit coupling is left out, which can move the gradients at and beside Pa. In our tests it moved some heavy elements' by next to nothing, and Bi's in Bi₂Se₃ by over half.", "The gradients are those of the magnetic state, whose order, uneven filling of the orbitals or slight distortion can give a site a gradient or an asymmetry that the structure's symmetry forbids. Where it makes a site's atoms differ, the largest is given. An NQR line leaves out the hyperfine field of that order, which would split it.", "The remaining notes are on the crystal's structure and ground state.", "Few compounds of Pa have been made, so a missing competing phase is likelier than usual.", "A partly filled 5f shell has several states in r²SCAN, and a calculation can end in one that is up to 0.1 eV per atom above the lowest, with another gap and another ranking of the magnetic orders.", "r²SCAN puts the filled 5f levels of protactinium too high and the empty ones too low, which can close a gap.", "r²SCAN+rVV10 can give a metal moments that are too large, or that the real one lacks, and can choose the wrong order."], "caution": "Some of these results are doubtful; see the notes after them.", "values": {"sites": {"Cs1": {"Vzz_1e21_V_per_m2": -14.6, "asymmetry": 0.05, "Vzz_axis": "at 43° to its shortest bond (to Se)", "isotope": "133Cs", "quadrupole_coupling_size_MHz": 1.21, "highest_NQR_line_MHz": 0.26}, "Cs2": {"Vzz_1e21_V_per_m2": -13.9, "asymmetry": 0.04, "Vzz_axis": "at 43° to its shortest bond (to Se)", "isotope": "133Cs", "quadrupole_coupling_size_MHz": 1.15, "highest_NQR_line_MHz": 0.247}, "Y": {"Vzz_1e21_V_per_m2": 1.1, "asymmetry": 0.25}, "Pa": {"Vzz_1e21_V_per_m2": null}, "Se1": {"Vzz_1e21_V_per_m2": -2.0, "asymmetry": 0.02}, "Se2": {"Vzz_1e21_V_per_m2": 2.82, "asymmetry": 0.12}}}, "structure": {"cell": {"a": 7.363, "b": 4.218, "c": 8.705, "beta": 106.18}, "sites": [["Cs", "1a", 0, 0, 0], ["Cs", "1e", 0.5, 0.5, 0], ["Y", "1f", 0, 0.5, 0.5], ["Pa", "1g", 0.5, 0, 0.5], ["Se", "2m", 0.2264, 0, 0.6885], ["Se", "2n", 0.2652, 0.5, 0.3086]], "relaxed_in": "r²SCAN+rVV10", "starting_structure": "a calculated one from the Alexandria database"}, "ground_state": {"method": "r²SCAN+rVV10", "program": "dft", "energy_above_hull_meV_per_atom": 16, "magnetic_order": "antiferromagnetic"}, "notes_on_the_results": {"notes": ["In 10²¹ V/m², Vzz comes out as +13.4 (asymmetry 0.33) at Pa. That isn't given as a value, since the f shell may be partly filled, and this calculation can't be relied on for which of its orbitals are filled.", "At Y, Se1 and Se2, a coarser mesh of k-points may change the gradient by up to a quarter, or by 0.04 × 10²¹ V/m² where it is small.", "The remaining notes are on the crystal's structure and ground state.", "The ground state's moments on protactinium are the spins alone, without the orbital moments that spin–orbit coupling brings. The real moments on protactinium, and their order, may be quite different, or they may vanish."]}, "run_times": {"this_property": ["r²SCAN+rVV10 single point with electric field gradients, 2 runs (16 atoms, spin-polarised): 2.6 min (168 k-points) and 3.3 min (378 k-points) on 16 vCPUs (Intel Xeon)."]}}